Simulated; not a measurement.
{"formula": "Ba3Fe2HfO8", "space_group": "P-3m1", "property": "magnetic ordering temperature, exchange couplings and magnons", "method": {"name": "r²SCAN+U (U = 2.5 eV on Fe) fit to collinear orders' energies, with a classical Monte Carlo", "program": "The DFT code and UppASD 6.0.2", "known_error": "On oxides and fluorides with a U it was mostly too low, and came within a quarter of the measured ordering temperature for 7 of 9 in our first test but only 1 of 11 in a second, where it gave 0.1 to 2 times the measured one, and it was far too high for a ferromagnetic iodide."}, "notes": ["The couplings are from the energies of collinear orders, with the relaxed crystal held. 13 runs were made, in cells of up to 28 atoms. The k-meshes have 24 to 48 points.", "The magnons are from linear spin-wave theory without anisotropy.", "The Curie–Weiss temperature is much rougher than an ordering temperature, and can have the wrong sign where couplings compete.", "A coupling's neighbours are the number of such pairs that an atom of its first site has, on average.", "With the same couplings, quantum spins S would have mean-field and Curie–Weiss temperatures (S + 1)/S times as large as these classical ones.", "With a U the couplings and magnons may still be too strong. Classical spins order too low, which can hide that in the temperature.", "The values leave out spin–orbit coupling.", "The remaining notes are on the crystal's structure and ground state.", "In our tests on oxides, the gap in r²SCAN with a U missed measured ones by 0.5 eV on average, and was about as often too wide as too narrow.", "r²SCAN+U can choose the wrong magnetic order, or give one to a crystal that really has none."], "values": {"neel_temperature_K": 35, "mean_field_temperature_K": 48, "curie_weiss_temperature_K": -75, "model_keeps_the_order": true, "magnon_bandwidth_meV": 5.2, "fastest_magnon_speed_km_per_s": 3.0, "slowest_magnon_speed_km_per_s": 2.4, "mean_spins_with_what_they_induce_μB": {"Fe": 5.0}, "chief_couplings": [{"pair": "Fe–Fe", "distance_Å": 4.74, "neighbours": 3, "spins": "opposed", "J_meV": -0.54}, {"pair": "Fe–Fe", "distance_Å": 5.36, "neighbours": 3, "spins": "opposed", "J_meV": -2.29}, {"pair": "Fe–Fe", "distance_Å": 5.87, "neighbours": 6, "spins": "parallel", "J_meV": -0.63}, {"pair": "Fe–Fe", "distance_Å": 7.48, "neighbours": 2, "spins": "parallel", "J_meV": 0.17}, {"pair": "Fe–Fe", "distance_Å": 7.95, "neighbours": 3, "spins": "opposed", "J_meV": -2.48}]}, "structure": {"cell": {"a": 5.867, "c": 7.476}, "sites": [["Ba", "1a", 0, 0, 0], ["Ba", "2d", "1/3", "2/3", 0.3405], ["Fe", "2d", "1/3", "2/3", 0.7778], ["Hf", "1b", 0, 0, 0.5], ["O", "2d", "1/3", "2/3", 0.0169], ["O", "6i", 0.1636, 0.8364, 0.6676]], "relaxed_in": "r²SCAN+U (U = 2.5 eV on Fe)", "starting_structure": "a calculated one from the Alexandria database"}, "ground_state": {"method": "r²SCAN+U", "program": "dft", "energy_above_hull_meV_per_atom": 65, "magnetic_order": "antiferromagnetic"}, "notes_on_the_results": {"notes": ["They are fitted to E = −Σ J e·e over pairs of unit vectors, so a positive J favours parallel spins. There are 6 couplings, out to 7.9 Å, which take in those of longer bonds. Of the couplings, 1 is too small to tell from none, and taken as none. The fit misses the energies by 0.04 meV per spin, where those energies span 16 meV per spin.", "All of one atom's couplings add up to: Fe +12.4 meV. In such a sum each counts as positive where it favours this order. In the model, parallel spins lie 16 meV per spin above this order, with the structure held.", "In the model this order is stable against every small turn, so no spiral, canting or other order lies lower."]}, "run_times": {"this_property": ["r²SCAN+U single point, 6 runs (spin-polarised): from 13 s (14 atoms, 48 k-points) to 44 s (28 atoms, 36 k-points) on 4 vCPUs (AMD EPYC), summing to 2.8 min.", "r²SCAN+U single point, 7 runs (28 atoms, 24 k-points, spin-polarised): 12 to 19 s each on 16 vCPUs (AMD EPYC), summing to 1.8 min.", "UppASD, classical Heisenberg Monte Carlo temperature scan with the model's ground state and spin waves (2 spins and 17 couplings per cell, supercells of some thousands of spins): 19 s on 16 vCPUs (AMD EPYC).", "Together these used 44 vCPU-minutes."]}}